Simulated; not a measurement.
{"formula": "Au2In3Sn", "space_group": "R3m", "property": "plasma frequency and Fermi velocity", "method": {"name": "r²SCAN", "program": "The DFT code and BoltzTraP2 26.3.1", "known_error": "In our tests on 28 metals, its plasma frequencies missed the measured ones by 13% in the median and were mostly too high, most of all in the magnets Fe and FeSn, at 1.7 and 2.6 times the measured."}, "notes": ["BoltzTraP2 interpolated the bands from 396 irreducible k-points. The sums over the Fermi surface are at 300 K, without spin–orbit coupling. The plasma frequency is Drude's, unscreened. All electrons are taken to have one mean free path λ, which isn't calculated. Correlations that make electrons heavier are left out.", "The remaining notes are on the crystal's structure and ground state.", "r²SCAN puts grey tin, the reference for Sn, about 0.1 eV per atom too far below white tin, the metal (against the real difference in Mehl et al., arXiv:2010.07168). So a metal's formation energy can be about 0.1 eV too high for each Sn atom, as our fit to measured intermetallics also finds, with a wide scatter. That changes its energy above the hull only where elemental Sn is a competing phase."], "values": {"plasma_frequency_eV": 6.48, "rms_fermi_velocity_1e5_m_per_s": 10.7, "resistivity_times_mean_free_path_1e-16_ohm_m2": 13.1, "lowest_plasma_frequency_eV": 6.43, "highest_plasma_frequency_eV": 6.58, "resistivity_times_mean_free_path_along_best_axis_1e-16_ohm_m2": 12.8, "resistivity_times_mean_free_path_along_worst_axis_1e-16_ohm_m2": 13.2}, "structure": {"cell": {"a": 4.669, "c": 22.994}, "sites": [["Au", "3a", 0, 0, 0], ["Au", "3a", 0, 0, 0.5006], ["In", "3a", 0, 0, 0.1233], ["In", "3a", 0, 0, 0.3757], ["In", "3a", 0, 0, 0.6271], ["Sn", "3a", 0, 0, 0.8757]], "relaxed_in": "r²SCAN", "starting_structure": "a calculated one, made by putting other elements into a structure from the Materials Project or the Crystallography Open Database and relaxing it with the learned potential PET-OMat"}, "ground_state": {"method": "r²SCAN", "program": "dft", "energy_above_hull_meV_per_atom": 6, "magnetic_order": "none"}, "notes_on_the_results": {"notes": ["The plasma frequency is 6.43 eV in the ab plane and 6.58 along c, with a root mean square of 6.48. On their own k-mesh, these sums have 0.34 states per eV and atom at the Fermi level.", "The resistivity times λ is 13.2 × 10⁻¹⁶ Ω m² in the ab plane and 12.8 along c, with a harmonic mean of 13.1."]}, "run_times": {"this_property": ["r²SCAN single point with band energies, 2 runs (6 atoms, 338 k-points): 18 s (bands at 58 k-points) and 27 s (bands at 144 k-points) on 4 vCPUs (AMD EPYC).", "r²SCAN single point with band energies, 3 runs (6 atoms, 338 k-points): from 17 s (bands at 320 k-points) to 22 s (bands at 396 k-points) on 16 vCPUs (AMD EPYC), summing to 58 s.", "BoltzTraP2, band interpolation and Boltzmann transport, 3 runs (6 atoms, 5 bands): from 14 s (58 irreducible k-points) to 14 s (396 irreducible k-points) on 4 vCPUs (Intel Xeon), summing to 42 s.", "Together these used 21 vCPU-minutes."]}}